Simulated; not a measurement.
{"material": "amorphous Si₀.₈Ti₀.₂O₂ on monolayer MoTe₂", "family": "amorphous insulators on monolayer channels", "design": {"channel": "MoTe2", "host": "Si", "guest": "Ti", "share": 0.2, "nitrogen": 0}, "what": "one periodic stack of amorphous Si₀.₈Ti₀.₂O₂ and monolayer MoTe₂, with two interfaces", "formula": "Mo12Ti10H8O104Si40Te24", "method": "A stack is periodic, with one perfect trigonal prismatic sheet of 12 formula units between the two faces of a film of the insulator. The film was melted and quenched alone by the learned potential PET-MAD, with every mass set to 25 u, and four hydrogens on each face, which extra anions balance (two H₂O in an oxide). Restraints kept it within 21 Å, the anions apart, and each hydrogen on an anion near its face. That potential, with D3's dispersion, laid the sheet on the film and set the stack's height. Then r²SCAN+rVV10 relaxed its atoms for up to about eight steps at Γ, and r²SCAN at one other k-point lined up the sheet and the film's middle by the potentials at their atoms. The insulator's edges are medians over 6 cells of the glass alone, which PET-MAD quenched and r²SCAN relaxed. They are from PBE0 with 1/ε∞ of exact exchange, in one snapshot of PET-MAD's zero-point and 300 K vibrations. The sheet is cut from the 2H crystal, as r²SCAN+rVV10 relaxes that. Its edges are the free sheet's in HSE06, each moved as spin–orbit coupling moves r²SCAN's. The code is our DFT code, but for the crystal, the spin–orbit shifts and the glass's ε∞, which are VASP's.", "check_against_measurements": {"summary": "This method failed its check, against 20 barriers for holes by photoemission on MoS₂ and WS₂ of one or more layers. A change of insulator was 1.31 eV off (root mean square), where 0.5 was allowed and predicting no change gives 1.28. The values were 1.0 eV off, and the worst, one each of TiO₂ and ZnO, 2.5 eV. Three changes of channel on silica were 0.95 eV off, against 0.57. Six conduction edges by internal photoemission were from 0.4 eV too low to 1.4 eV too high. These figures are from before hydrogen was tethered to the anions in the melt. The channel's gap, which the barrier for electrons subtracts, is unchecked, as are the density, the permittivity and the bonds.", "properties": {}}, "caveats": ["The barriers rest on the dipoles of the film's faces, which the potential and the assumed amount of hydrogen set, and the standard errors leave that out. The potential feels no long-range field, and nothing keeps a film unpolarised. So a stack's barriers are for the film's middle, between faces whose own can differ by 2 eV. An insulator that is grown on a sheet may meet it quite differently, and its screening of the sheet's gap isn't included.", "A stack has a gap if r²SCAN gives it over 0.3 eV at its one k-point. The others are averaged in, and the mean is unsound if they are the majority.", "By our own rule, a cell is partly crystallised if its cations' strongest Bragg peak is over half a perfect crystal's. Glassy ones have 0.15 to 0.4 of it, and some lie between.", "The hybrid's gaps of these glasses can miss those of real films by about 2 eV either way. Silica's is 9.9 eV against a measured 8.9 (Afanas'ev and Stesmans, 2000).", "The quick quench leaves defects in some films, such as molecules of water, or silicon with under four anions."], "against_photoemission": "This very pair wasn't compared. In the check's SiO₂ on multilayer MoTe₂, the insulator's conduction edge over the channel's valence edge is 0.28 eV below one group's measured value. This design may miss by another amount.", "this_stack": {"electron_barrier_ev": 0.616, "hole_barrier_ev": 5.768, "r2scan_gap_at_one_k_point_ev": 0.145}, "mean_of_all_stacks": {"electron_barrier_ev": 1.187, "hole_barrier_ev": 5.197, "percent_with_a_gap": 50.0}, "partly_crystallised": false, "strongest_bragg_peak_of_the_cations": 0.176, "closest_pair_across_without_hydrogen": {"atoms": "Te–O", "angstrom": 3.09}, "hydrogens_on_no_anion": 0, "oxygens_with_two_or_more_hydrogens": 1, "silicons_with_under_four_anions": 0, "quench_ps": 13.8, "structure_from_learned_potential": {"lattice_angstrom": [[12.271, 0.0, 0.0], [-6.135, 10.627, 0.0], [0.0, 0.0, 26.734]], "sites_fractional": [["Mo", 0.1621, 0.677, 0.0543], ["Te", 0.8283, 0.3431, 0.9868], ["Te", 0.8278, 0.3432, 0.1212], ["Mo", 0.3279, 0.0101, 0.0548], ["Te", 0.9957, 0.6772, 0.987], ["Te", 0.9947, 0.6763, 0.1214], ["Mo", 0.1618, 0.1775, 0.0543], ["Te", 0.8285, 0.8432, 0.9869], ["Te", 0.8262, 0.8422, 0.1211], ["Mo", 0.3265, 0.5093, 0.0532], ["Te", 0.9952, 0.1769, 0.9868], ["Te", 0.9942, 0.1766, 0.1212], ["Mo", 0.4944, 0.8455, 0.0526], ["Te", 0.1609, 0.5106, 0.986], ["Te", 0.1617, 0.5099, 0.1213], ["Mo", 0.4945, 0.3436, 0.0539], ["Te", 0.1617, 0.0102, 0.9873], ["Te", 0.161, 0.0103, 0.1217], ["Mo", 0.6608, 0.6762, 0.0534], ["Te", 0.3275, 0.3428, 0.9865], ["Te", 0.3289, 0.345, 0.1212], ["Mo", 0.8278, 0.0101, 0.0539], ["Te", 0.4938, 0.6759, 0.9862], ["Te", 0.4926, 0.6789, 0.1182], ["Mo", 0.6615, 0.1765, 0.0539], ["Te", 0.3267, 0.8442, 0.987], ["Te", 0.3293, 0.8434, 0.1215], ["Mo", 0.8282, 0.51, 0.0539], ["Te", 0.4938, 0.1758, 0.987], ["Te", 0.4956, 0.1775, 0.1214], ["Mo", 0.9948, 0.8435, 0.0544], ["Te", 0.6612, 0.5094, 0.9865], ["Te", 0.6613, 0.5103, 0.1209], ["Mo", 0.995, 0.3438, 0.054], ["Te", 0.6624, 0.0109, 0.9859], ["Te", 0.6606, 0.0092, 0.1209], ["O", 0.4947, 0.7927, 0.2372], ["O", 0.9601, 0.56, 0.78], ["Si", 0.9334, 0.376, 0.5699], ["O", 0.6867, 0.9216, 0.4513], ["Si", 0.5857, 0.7359, 0.2491], ["Si", 0.1344, 0.4394, 0.3675], ["O", 0.9846, 0.3942, 0.3731], ["Si", 0.2816, 0.3547, 0.3073], ["O", 0.4005, 0.7216, 0.7058], ["O", 0.3709, 0.2397, 0.5154], ["O", 0.7003, 0.2665, 0.278], ["O", 0.7169, 0.9373, 0.3477], ["Si", 0.2053, 0.9898, 0.579], ["O", 0.2695, 0.0719, 0.435], ["O", 0.5432, 0.6406, 0.298], ["Si", 0.865, 0.4493, 0.6731], ["O", 0.3184, 0.6884, 0.4651], ["Si", 0.0534, 0.0662, 0.7459], ["O", 0.1315, 0.9779, 0.3453], ["O", 0.5827, 0.1891, 0.7582], ["O", 0.5153, 0.943, 0.3967], ["Si", 0.8664, 0.7734, 0.4338], ["O", 0.5861, 0.4474, 0.269], ["O", 0.171, 0.3874, 0.3177], ["Si", 0.4538, 0.421, 0.4035], ["O", 0.3094, 0.5157, 0.5448], ["Si", 0.084, 0.2272, 0.4287], ["O", 0.4788, 0.9033, 0.6093], ["O", 0.279, 0.707, 0.571], ["Si", 0.4238, 0.2142, 0.6403], ["Si", 0.8523, 0.0923, 0.5869], ["O", 0.8947, 0.8578, 0.6734], ["O", 0.138, 0.7588, 0.3692], ["O", 0.5416, 0.7307, 0.3964], ["Ti", 0.437, 0.6514, 0.4472], ["O", 0.3585, 0.0156, 0.367], ["O", 0.7622, 0.1392, 0.7685], ["O", 0.7534, 0.4644, 0.3432], ["Si", 0.0464, 0.649, 0.734], ["Si", 0.3256, 0.8311, 0.6104], ["O", 0.3693, 0.9887, 0.7354], ["O", 0.507, 0.1584, 0.6632], ["Ti", 0.3062, 0.559, 0.6995], ["O", 0.9229, 0.2398, 0.5716], ["O", 0.2009, 0.3541, 0.8343], ["O", 0.3822, 0.2721, 0.6854], ["O", 0.2675, 0.8102, 0.6637], ["O", 0.7464, 0.1784, 0.3628], ["Si", 0.9168, 0.8047, 0.7262], ["Si", 0.208, 0.7016, 0.3371], ["O", 0.7266, 0.0611, 0.6187], ["O", 0.2244, 0.5233, 0.6382], ["O", 0.9465, 0.0582, 0.6169], ["O", 0.8164, 0.7892, 0.488], ["O", 0.2241, 0.8477, 0.4606], ["O", 0.6187, 0.3415, 0.5123], ["O", 0.2429, 0.7606, 0.873], ["O", 0.792, 0.3359, 0.7126], ["O", 0.5177, 0.2428, 0.3553], ["O", 0.3938, 0.4152, 0.3487], ["O", 0.1867, 0.7093, 0.7547], ["Si", 0.7062, 0.5742, 0.6987], ["Si", 0.5049, 0.0868, 0.7143], ["O", 0.6296, 0.8402, 0.6596], ["Si", 0.6305, 0.7302, 0.6272], ["O", 0.2213, 0.2027, 0.3032], ["O", 0.9789, 0.3381, 0.7674], ["O", 0.9423, 0.2067, 0.4375], ["O", 0.5077, 0.134, 0.4411], ["O", 0.2202, 0.4973, 0.7581], ["O", 0.3128, 0.2345, 0.8644], ["Ti", 0.3079, 0.8107, 0.5009], ["Si", 0.7333, 0.3308, 0.4894], ["O", 0.7173, 0.7917, 0.5782], ["O", 0.3513, 0.8146, 0.3242], ["O", 0.4085, 0.4939, 0.6984], ["O", 0.1387, 0.6453, 0.2837], ["Si", 0.4165, 0.1547, 0.4022], ["O", 0.8567, 0.3951, 0.524], ["O", 0.401, 0.2783, 0.4202], ["O", 0.5455, 0.0356, 0.3058], ["O", 0.3022, 0.1076, 0.6118], ["O", 0.1007, 0.0672, 0.6889], ["Si", 0.0038, 0.9808, 0.6446], ["O", 0.8427, 0.6337, 0.4218], ["Si", 0.5099, 0.5194, 0.2606], ["O", 0.791, 0.527, 0.67], ["Si", 0.2656, 0.2736, 0.8142], ["O", 0.4106, 0.8274, 0.7961], ["O", 0.3196, 0.6048, 0.8447], ["O", 0.8135, 0.0137, 0.5349], ["O", 0.4056, 0.4922, 0.4407], ["Ti", 0.8098, 0.9803, 0.2915], ["Si", 0.733, 0.2546, 0.7634], ["O", 0.5682, 0.0012, 0.6977], ["Si", 0.9087, 0.187, 0.7796], ["O", 0.1523, 0.194, 0.4728], ["Ti", 0.854, 0.2743, 0.4102], ["O", 0.3829, 0.3546, 0.7777], ["O", 0.1664, 0.3762, 0.4145], ["Si", 0.4615, 0.5763, 0.549], ["Si", 0.2465, 0.1395, 0.4849], ["Si", 0.44, 0.393, 0.722], ["O", 0.5346, 0.6934, 0.5072], ["O", 0.7308, 0.8476, 0.249], ["O", 0.4912, 0.6384, 0.6037], ["O", 0.2181, 0.5911, 0.3677], ["O", 0.3587, 0.4204, 0.2562], ["Si", 0.3617, 0.7548, 0.8481], ["O", 0.4756, 0.8219, 0.8893], ["Si", 0.9531, 0.434, 0.802], ["O", 0.4526, 0.1942, 0.257], ["O", 0.7288, 0.1993, 0.4715], ["Si", 0.6941, 0.1457, 0.3045], ["O", 0.2698, 0.8992, 0.5709], ["O", 0.4746, 0.937, 0.5012], ["Si", 0.4423, 0.9524, 0.3484], ["O", 0.591, 0.4554, 0.7258], ["O", 0.973, 0.921, 0.7656], ["Si", 0.2221, 0.5516, 0.5802], ["O", 0.0724, 0.9286, 0.6078], ["O", 0.0188, 0.7597, 0.7199], ["O", 0.9264, 0.1616, 0.838], ["O", 0.6619, 0.6375, 0.6571], ["O", 0.6059, 0.4902, 0.4066], ["Si", 0.601, 0.9525, 0.6464], ["O", 0.5628, 0.6166, 0.2119], ["O", 0.1777, 0.025, 0.5243], ["O", 0.0791, 0.4812, 0.56], ["O", 0.0156, 0.8657, 0.4309], ["Ti", 0.6181, 0.3409, 0.3063], ["Ti", 0.577, 0.0353, 0.4536], ["Si", 0.0995, 0.0847, 0.3316], ["Ti", 0.1608, 0.901, 0.401], ["Si", 0.5011, 0.3435, 0.5402], ["O", 0.1644, 0.1489, 0.7845], ["O", 0.0736, 0.4797, 0.8401], ["O", 0.5114, 0.4801, 0.5368], ["O", 0.5092, 0.3182, 0.5988], ["Ti", 0.3412, 0.824, 0.7333], ["O", 0.9755, 0.033, 0.2962], ["Si", 0.2037, 0.4846, 0.818], ["O", 0.7698, 0.398, 0.4332], ["O", 0.0708, 0.1424, 0.3808], ["O", 0.8007, 0.3456, 0.8127], ["O", 0.0101, 0.5497, 0.6882], ["O", 0.9599, 0.1227, 0.7415], ["O", 0.7878, 0.8082, 0.3947], ["Ti", 0.7254, 0.8514, 0.5153], ["O", 0.7853, 0.6812, 0.7408], ["Si", 0.7412, 0.4986, 0.4], ["Si", 0.6831, 0.8528, 0.3981], ["O", 0.8715, 0.3937, 0.6198], ["O", 0.7797, 0.105, 0.2724], ["H", 0.372, 0.1818, 0.2681], ["H", 0.45, 0.1153, 0.2633], ["H", 0.4386, 0.7891, 0.2634], ["H", 0.0497, 0.6087, 0.2836], ["H", 0.3669, 0.2001, 0.8585], ["H", 0.0103, 0.2133, 0.8511], ["H", 0.5581, 0.8593, 0.8749], ["H", 0.162, 0.6925, 0.8629]]}, "structure_after_r2scan": {"lattice_angstrom": [[12.271, 0.0, 0.0], [-6.135, 10.627, 0.0], [0.0, 0.0, 26.734]], "sites_fractional": [["Mo", 0.283, 0.7639, 0.0506], ["Te", 0.9479, 0.431, 0.9829], ["Te", 0.9476, 0.4296, 0.1182], ["Mo", 0.446, 0.096, 0.0507], ["Te", 0.1133, 0.7628, 0.9845], ["Te", 0.1143, 0.7633, 0.1173], ["Mo", 0.2809, 0.2621, 0.0492], ["Te", 0.9485, 0.9305, 0.9826], ["Te", 0.9478, 0.9313, 0.1182], ["Mo", 0.4464, 0.5951, 0.0501], ["Te", 0.1131, 0.264, 0.983], ["Te", 0.114, 0.2631, 0.1166], ["Mo", 0.6147, 0.9346, 0.0493], ["Te", 0.2813, 0.5974, 0.983], ["Te", 0.2822, 0.597, 0.1181], ["Mo", 0.6143, 0.4317, 0.05], ["Te", 0.2805, 0.0949, 0.9828], ["Te", 0.2805, 0.0977, 0.1179], ["Mo", 0.7849, 0.7641, 0.0504], ["Te", 0.4474, 0.43, 0.9821], ["Te", 0.4455, 0.4271, 0.1165], ["Mo", 0.9453, 0.0954, 0.0499], ["Te", 0.6167, 0.7643, 0.9838], ["Te", 0.6161, 0.7673, 0.1148], ["Mo", 0.7829, 0.2636, 0.0502], ["Te", 0.4463, 0.9315, 0.9826], ["Te", 0.4484, 0.9315, 0.1179], ["Mo", 0.945, 0.5946, 0.051], ["Te", 0.6141, 0.2633, 0.9836], ["Te", 0.615, 0.2643, 0.1171], ["Mo", 0.114, 0.9318, 0.0508], ["Te", 0.7815, 0.5969, 0.9827], ["Te", 0.7797, 0.5963, 0.1184], ["Mo", 0.1146, 0.4322, 0.0504], ["Te", 0.7813, 0.0982, 0.9817], ["Te", 0.7807, 0.097, 0.1177], ["O", 0.4763, 0.7918, 0.2351], ["O", 0.9379, 0.5413, 0.7835], ["Si", 0.9083, 0.3548, 0.5719], ["O", 0.6582, 0.8925, 0.4525], ["Si", 0.5583, 0.7244, 0.2454], ["Si", 0.1051, 0.4229, 0.3702], ["O", 0.9545, 0.3743, 0.3754], ["Si", 0.257, 0.3439, 0.3096], ["O", 0.3665, 0.6954, 0.7], ["O", 0.343, 0.2227, 0.5162], ["O", 0.6698, 0.2511, 0.2819], ["O", 0.6916, 0.9161, 0.3494], ["Si", 0.178, 0.9663, 0.5794], ["O", 0.238, 0.0519, 0.436], ["O", 0.5152, 0.6316, 0.2955], ["Si", 0.8452, 0.4367, 0.6752], ["O", 0.289, 0.6691, 0.4686], ["Si", 0.029, 0.0476, 0.7443], ["O", 0.1041, 0.9654, 0.3461], ["O", 0.5605, 0.1684, 0.7593], ["O", 0.4857, 0.926, 0.3987], ["Si", 0.8366, 0.7512, 0.4356], ["O", 0.5596, 0.4383, 0.2708], ["O", 0.1454, 0.3755, 0.3203], ["Si", 0.4232, 0.4032, 0.4063], ["O", 0.2828, 0.4947, 0.5451], ["Si", 0.0537, 0.2095, 0.4312], ["O", 0.4529, 0.8808, 0.6099], ["O", 0.2505, 0.683, 0.5739], ["Si", 0.3943, 0.1884, 0.6428], ["Si", 0.8224, 0.069, 0.5893], ["O", 0.8674, 0.8299, 0.6734], ["O", 0.1039, 0.7414, 0.367], ["O", 0.508, 0.7087, 0.3966], ["Ti", 0.4077, 0.6334, 0.449], ["O", 0.3279, 0.9971, 0.368], ["O", 0.7426, 0.1223, 0.7647], ["O", 0.7182, 0.4448, 0.3469], ["Si", 0.0243, 0.6332, 0.7385], ["Si", 0.2992, 0.8092, 0.6117], ["O", 0.3439, 0.9671, 0.7396], ["O", 0.4783, 0.1328, 0.6651], ["Ti", 0.2765, 0.5321, 0.6987], ["O", 0.8958, 0.2179, 0.5759], ["O", 0.1765, 0.3324, 0.8323], ["O", 0.353, 0.2455, 0.6882], ["O", 0.2428, 0.7986, 0.6648], ["O", 0.714, 0.159, 0.3663], ["Si", 0.8884, 0.7841, 0.7284], ["Si", 0.178, 0.682, 0.3386], ["O", 0.6992, 0.04, 0.6227], ["O", 0.1901, 0.4894, 0.6378], ["O", 0.9159, 0.0299, 0.617], ["O", 0.792, 0.7722, 0.4902], ["O", 0.1978, 0.8299, 0.4592], ["O", 0.5899, 0.3198, 0.5161], ["O", 0.266, 0.769, 0.8749], ["O", 0.7677, 0.3223, 0.7136], ["O", 0.483, 0.2265, 0.3559], ["O", 0.3693, 0.4067, 0.3513], ["O", 0.1659, 0.6946, 0.7577], ["Si", 0.6803, 0.5537, 0.6998], ["Si", 0.478, 0.064, 0.7171], ["O", 0.6028, 0.8174, 0.6617], ["Si", 0.602, 0.7075, 0.6286], ["O", 0.1954, 0.1918, 0.307], ["O", 0.9569, 0.3229, 0.7663], ["O", 0.9129, 0.1897, 0.4416], ["O", 0.4752, 0.1186, 0.4421], ["O", 0.195, 0.4803, 0.7582], ["O", 0.2758, 0.2059, 0.8659], ["Ti", 0.2768, 0.793, 0.5017], ["Si", 0.7032, 0.3081, 0.4927], ["O", 0.6877, 0.7687, 0.5794], ["O", 0.3207, 0.7957, 0.3277], ["O", 0.3812, 0.4688, 0.6996], ["O", 0.1132, 0.6139, 0.2863], ["Si", 0.3831, 0.1367, 0.4021], ["O", 0.8273, 0.37, 0.5268], ["O", 0.3619, 0.2573, 0.4203], ["O", 0.5167, 0.0184, 0.3081], ["O", 0.274, 0.0811, 0.6137], ["O", 0.0739, 0.0397, 0.6877], ["Si", 0.9746, 0.9529, 0.6443], ["O", 0.8135, 0.6105, 0.4266], ["Si", 0.4821, 0.5083, 0.2593], ["O", 0.7709, 0.514, 0.671], ["Si", 0.2402, 0.2497, 0.8146], ["O", 0.4015, 0.8006, 0.7913], ["O", 0.3004, 0.5836, 0.8438], ["O", 0.7772, 0.993, 0.5369], ["O", 0.3762, 0.4739, 0.4445], ["Ti", 0.7818, 0.9643, 0.292], ["Si", 0.7113, 0.2367, 0.7637], ["O", 0.5352, 0.9729, 0.6998], ["Si", 0.8892, 0.1715, 0.7767], ["O", 0.1215, 0.1741, 0.4752], ["Ti", 0.8249, 0.2562, 0.4125], ["O", 0.3618, 0.3326, 0.7799], ["O", 0.1372, 0.3586, 0.4171], ["Si", 0.4346, 0.5566, 0.5504], ["Si", 0.218, 0.1215, 0.4858], ["Si", 0.4143, 0.3693, 0.7237], ["O", 0.5068, 0.6738, 0.5088], ["O", 0.7039, 0.8354, 0.2482], ["O", 0.4616, 0.6171, 0.6054], ["O", 0.1868, 0.5748, 0.3722], ["O", 0.3311, 0.4067, 0.2582], ["Si", 0.364, 0.7373, 0.8461], ["O", 0.489, 0.7943, 0.8809], ["Si", 0.9314, 0.4142, 0.804], ["O", 0.4285, 0.189, 0.2555], ["O", 0.695, 0.1756, 0.4747], ["Si", 0.6644, 0.1295, 0.3072], ["O", 0.2421, 0.8751, 0.5706], ["O", 0.4433, 0.918, 0.5027], ["Si", 0.4127, 0.9342, 0.3497], ["O", 0.5659, 0.4312, 0.7253], ["O", 0.94, 0.9046, 0.7653], ["Si", 0.1937, 0.5276, 0.5807], ["O", 0.0432, 0.9017, 0.6068], ["O", 0.9937, 0.7428, 0.726], ["O", 0.903, 0.138, 0.8341], ["O", 0.6324, 0.6138, 0.6582], ["O", 0.5742, 0.4662, 0.4136], ["Si", 0.5725, 0.9284, 0.6485], ["O", 0.5286, 0.6014, 0.2096], ["O", 0.1532, 0.0062, 0.5254], ["O", 0.0525, 0.4581, 0.5583], ["O", 0.9849, 0.8458, 0.4304], ["Ti", 0.5857, 0.3263, 0.3071], ["Ti", 0.5427, 0.0201, 0.4548], ["Si", 0.0714, 0.0727, 0.333], ["Ti", 0.1303, 0.8836, 0.3997], ["Si", 0.4719, 0.3229, 0.5429], ["O", 0.1427, 0.1283, 0.7819], ["O", 0.0517, 0.4571, 0.8413], ["O", 0.4866, 0.4614, 0.5397], ["O", 0.4767, 0.294, 0.6013], ["Ti", 0.3198, 0.8034, 0.734], ["O", 0.9488, 0.0202, 0.2971], ["Si", 0.1818, 0.4648, 0.8185], ["O", 0.7395, 0.3756, 0.4366], ["O", 0.0389, 0.1249, 0.3832], ["O", 0.7789, 0.3234, 0.8139], ["O", 0.9891, 0.5367, 0.6915], ["O", 0.9439, 0.113, 0.7371], ["O", 0.7518, 0.7754, 0.3957], ["Ti", 0.6961, 0.8306, 0.5161], ["O", 0.756, 0.6604, 0.7424], ["Si", 0.7099, 0.4768, 0.404], ["Si", 0.6524, 0.8269, 0.3985], ["O", 0.8546, 0.3818, 0.622], ["O", 0.7524, 0.0908, 0.2761], ["H", 0.3437, 0.1695, 0.264], ["H", 0.4263, 0.1093, 0.2539], ["H", 0.3862, 0.7424, 0.2378], ["H", 0.0467, 0.6237, 0.2723], ["H", 0.3034, 0.1452, 0.8648], ["H", 0.9823, 0.1883, 0.8508], ["H", 0.5695, 0.8366, 0.8646], ["H", 0.1781, 0.7079, 0.8719]]}, "definitions": "The barrier for holes is the channel's valence edge less the insulator's, and that for electrons is the insulator's conduction edge less the channel's. By our own rule, the glass's valence edge passes over one filled level for every 20 anions, which in oxides usually puts it 0.2 to 0.7 eV under the highest, and with nitrogen can put it further. Its conduction edge passes over up to as many empty levels that are spread over fewer than ten atoms.", "run_times": ["r²SCAN and HSE06 on the channel in our DFT code, 2 runs (3 to 12 atoms): 17 to 235 s each on 16 vCPUs (AMD EPYC, Intel Xeon).", "melt, quench and vibrations of the glass with PET-MAD, 6 runs (120 atoms): 1,881 to 2,859 s each on 4 vCPUs (AMD EPYC).", "r²SCAN relaxation of the glass in our DFT code, 6 runs (120 atoms): 203 to 392 s each on 16 vCPUs (AMD EPYC).", "levels of the glass in our DFT code, once with HSE06 and twice with dielectric-dependent PBE0, 6 runs (120 atoms): 291 to 526 s each on 16 vCPUs (AMD EPYC, Intel Xeon).", "melt and quench of the film with PET-MAD, 16 runs (162 atoms): 2,437 to 8,293 s each on 4 vCPUs (AMD EPYC).", "relaxation of the sheet on the film with PET-MAD and D3, 16 runs (198 atoms): 532 to 1,060 s each on 4 vCPUs (AMD EPYC).", "r²SCAN+rVV10 relaxation of the stack in our DFT code, 16 runs (198 atoms): 106 to 205 s each on 16 vCPUs (AMD EPYC, Intel Xeon)."]}